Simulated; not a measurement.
{"formula": "CsY2InSe4", "space_group": "P-6m2", "property": "spin–orbit splittings at the band edges", "method": {"name": "r²SCAN with spin–orbit coupling", "program": "dft", "known_error": "In our tests on 11 semiconductors with no atom heavier than tellurium, r²SCAN's split-off energies were typically 5% under the measured ones (in Carrier and Wei, arXiv:cond-mat/0403409), while its gaps are usually too narrow, and its spin splittings have had only one test against measurement (Sakano et al., arXiv:1205.3005)."}, "notes": ["The bands, and so the gap, were made self-consistent with spin–orbit coupling, with no atom moved.", "The remaining notes are on the crystal's structure and ground state.", "The gap in r²SCAN+rVV10 is typically 20 to 30% too narrow, by our tests."], "structure": {"cell": {"a": 4.156, "c": 16.01}, "sites": [["Cs", "1a", 0, 0, 0], ["Y", "2h", "1/3", "2/3", 0.2612], ["In", "1f", "2/3", "1/3", 0.5], ["Se", "2g", 0, 0, 0.3606], ["Se", "2i", "2/3", "1/3", 0.1627]], "relaxed_in": "r²SCAN+rVV10", "starting_structure": "a calculated one from the Open Quantum Materials Database"}, "values": {"r²SCAN_gap_without_the_coupling_eV": 1.48, "r²SCAN_gap_with_the_coupling_eV": 1.45, "valence_top_at": "A", "conduction_bottom_at": "M", "valence_spin_splitting_meV": 0, "valence_spin_splitting_coefficient_α_eV_Å": "under 0.05", "conduction_spin_splitting_meV": 0, "conduction_spin_splitting_coefficient_α_eV_Å": "under 0.05"}, "ground_state": {"method": "r²SCAN+rVV10", "program": "dft", "energy_above_hull_meV_per_atom": 36, "magnetic_order": "none"}, "notes_on_the_results": {"notes": ["Without the coupling, neither edge is a threefold level that lies clear of the other bands, so no split-off energy is given.", "Spins at the valence edge: the band's two branches lie within 1 meV of each other. Near A they have no splitting that is linear in k, or one with a coefficient under 0.05 eV Å.", "Spins at the conduction edge: the band's two branches lie within 1 meV of each other. Near M they have no splitting that is linear in k, or one with a coefficient under 0.05 eV Å. The fit gives about 0.031, which is too small to be resolved here."]}, "run_times": {"this_property": ["r²SCAN single point, 2 runs (8 atoms): 10 s (72 k-points) and 18 s (243 k-points) on 4 vCPUs (Intel Xeon).", "r²SCAN single point with band energies, 2 runs (8 atoms, 72 k-points): 18 s (bands at 29 k-points) and 26 s (bands at 48 k-points) on 4 vCPUs (Intel Xeon).", "r²SCAN+SOC single point with band energies (8 atoms, 72 k-points, with a search for the band edges over many further k-points): 34 s on 16 vCPUs (Intel Xeon).", "Together these used 14 vCPU-minutes."]}}